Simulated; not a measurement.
{"formula": "K2HfBr2Cl4", "space_group": "C2/m", "property": "electric field gradients and quadrupole couplings", "method": {"name": "r²SCAN+rVV10", "program": "dft", "known_error": "In our tests on 74 crystals, 83 quadrupole couplings of various elements lay typically 10% from the measured ones, and within 25% four times in five, though small ones can be far off."}, "notes": ["The gradients are for atoms at rest. Vzz is the tensor's principal value of largest size. A coupling is the size of eQVzz/h, for the isotope's tabulated quadrupole moment Q (Stone, IAEA, INDC(NDS)-0833, 2021).", "Spin–orbit coupling is left out, which can move the gradients at and beside Hf. In our tests it moved some heavy elements' by next to nothing, and Bi's in Bi₂Se₃ by over half.", "The remaining notes are on the crystal's structure and ground state.", "The gap of a halide in r²SCAN+rVV10 is typically 25 to 35% too narrow, by our tests.", "With spin–orbit coupling a gap in r²SCAN+rVV10 is usually too narrow, so it needn't be nearer the real one than the gap without."], "caution": "Some of these results are doubtful; see the notes after them.", "structure": {"cell": {"a": 12.504, "b": 7.031, "c": 7.184, "beta": 124.89}, "sites": [["K", "4i", 0.2472, 0, 0.7728], ["Hf", "2a", 0, 0, 0], ["Br", "4i", 0.2503, 0, 0.3182], ["Cl", "8j", 0.0339, 0.2445, 0.7965]], "relaxed_in": "r²SCAN+rVV10", "starting_structure": "a calculated one, made by putting other elements into a structure from the Materials Project or the Crystallography Open Database and relaxing it with the learned potential PET-OMat"}, "values": {"sites": {"K": {"Vzz_1e21_V_per_m2": 0.32, "asymmetry": 0.83, "isotope": "39K", "quadrupole_coupling_size_MHz": 0.467, "highest_NQR_line_MHz": 0.259}, "Hf": {"Vzz_1e21_V_per_m2": 9.77, "asymmetry": 0.19, "isotope": "177Hf", "quadrupole_coupling_size_MHz": 796, "highest_NQR_line_MHz": 170}, "Br": {"Vzz_1e21_V_per_m2": 12.1, "asymmetry": 0.11, "isotope": "79Br", "quadrupole_coupling_size_MHz": 90.5, "highest_NQR_line_MHz": 45.3}, "Cl": {"Vzz_1e21_V_per_m2": 4.73, "asymmetry": 0.04, "Vzz_axis": "towards a neighbouring Hf", "isotope": "35Cl", "quadrupole_coupling_size_MHz": 9.34, "highest_NQR_line_MHz": 4.67}}}, "ground_state": {"method": "r²SCAN+rVV10", "program": "dft", "energy_above_hull_meV_per_atom": 6, "magnetic_order": "none"}, "notes_on_the_results": {"notes": ["Among the atoms of Cl, Vzz lies along 2 different directions.", "By Löwdin's projections, Cl's p orbital along the axis of Vzz holds 1.76 electrons, and the two across it 1.87 each on average. These counts move charge from anions to cations, so they compare only between sites with like neighbours, and to about 0.03 electron. In our tests an imbalance of under 0.2 electron followed the gradient poorly.", "Where the asymmetry is near 1, Vzz's sign and axis say little."]}, "run_times": {"this_property": ["r²SCAN+rVV10 single point with electric field gradients (9 atoms, 144 k-points): 22 s on 4 vCPUs (Intel Xeon).", "r²SCAN+rVV10 single point (9 atoms, 144 k-points): 32 s on 4 vCPUs (Intel Xeon).", "Together these used 3.6 vCPU-minutes."]}}